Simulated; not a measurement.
{"formula": "LuVO4", "space_group": "I4_1/amd", "property": "point defect", "of": {"defect": "interstitial H"}, "method": {"name": "DD-RSH-CAM supercell at one k-point, with the atoms held where r²SCAN left them after a search in PBEsol, and corrected for its size", "program": "Our DFT code for the hybrid's energies, with VASP 6.6.1 for the search and the defect's orbitals, our DFT code for the band gap and the permittivities, and pydefect 0.10.1 for the correction", "known_error": "This sort of defect wasn't checked systematically, but donors' levels deeper than 0.1 eV were 0.4 eV from measured ones on average, and anion vacancies' 0.2 eV. Those checks against measurement, and any on this hybrid's levels in the notes, took its energies from VASP, and weren't repeated with our DFT code's, which are used here."}, "notes": ["Charges from +1 to −1 were calculated, in a supercell of 72 atoms whose images lie 9.9 Å apart. There, at one mean-value k-point, away from Γ, VASP relaxed ten defect structures with PBEsol, and then, with r²SCAN, the best at each charge that the defect held. A relaxation stops, often at its first step in the second functional, once it is predicted to gain under 4 meV more in the first or 8 meV in the second, and that gain is counted. One that runs out of steps may have up to 50 meV left. The size correction (after Kumagai and Oba) uses a static permittivity of 9.4 to 16.0 by axis.", "Only its likeliest places were calculated, so a lower one may have been missed. Only the nearest neighbours are listed, so longer bonds may be left out.", "The remaining notes are on the crystal's structure and ground state.", "In our tests on thirteen oxides of pentavalent V, the gap in r²SCAN was from 13% narrower than the measured one to 30% wider, and more often wider."], "caution": "Some of these results are doubtful; see the notes after them.", "values": {"host_band_gap_eV": 5.99, "stable_charges": [1, 0], "transition_levels": [{"charges": "+1/0", "above_valence_band_eV": 3.49, "below_conduction_band_eV": 2.5}]}, "structure": {"origin_choice": 2, "cell": {"a": 7.016, "c": 6.215}, "sites": [["Lu", "4a", 0, 0.75, 0.125], ["V", "4b", 0, 0.25, 0.375], ["O", "16h", 0, 0.0631, 0.1996]], "relaxed_in": "r²SCAN", "starting_structure": "a measured one from the Crystallography Open Database"}, "ground_state": {"method": "r²SCAN", "program": "our DFT code", "energy_above_hull_meV_per_atom": 0, "magnetic_order": "none"}, "notes_on_the_results": {"notes": ["VASP then ran DD-RSH-CAM on three of the defect's structures and on the perfect cell, with the atoms held. Those are the states that were stable in r²SCAN or might become so, and the hybrid hasn't tested any other charge. The valence-band top is the perfect cell's highest level, moved by r²SCAN's step from its k-point to the true top, and the gap of 6.0 eV is DD-RSH-CAM's by our DFT code. DD-RSH-CAM's share of exact exchange falls from 100% at short range to 24% at long range, which is the inverse of the crystal's electronic permittivity, and is half way between at 0.3 Å. Where a band edge is made of d levels whose shell isn't full, DD-RSH-CAM's gap can be far too wide: by 1 to 3 eV in the monoxides from MnO to NiO (Liu et al., 2020, J. Phys.: Condens. Matter 32, 015502). In our tests it is 0.7 eV too wide in TiO₂, whose shell is empty, and in LiCoO₂, whose cobalt has no moment, it is 6.5 eV where HSE06 gives 4.2. Our DFT code then ran each of VASP's DD-RSH-CAM supercells again, with its own PAW files, starting from VASP's spins, and sought no other spin. The hybrid's energies and forces, the potentials for its size corrections and the perfect cell's levels are all our DFT code's. VASP's runs give only the shapes and heights of the defect's orbitals, which decide whether a state counts, and the atoms' shares of the spin.", "As the Fermi level rises through the gap, the defect's charge goes from +1 to 0. (+1/0) lies 3.49 eV above the valence-band top and 2.50 eV below the conduction-band bottom. No negative state was found to be stable in the gap.", "Counting from the valence-band top, the study from r²SCAN's energies, in HSE06's gap of 4.5 eV, has (+1/0) at 3.53 eV. That puts (+1/0) 0.95 eV below HSE06's conduction-band bottom.", "At a charge of +1, it has 1 O at 1.01 Å. At a charge of 0, with one unpaired electron and 90% of the atoms' spin on one V, it has 1 O at 0.99 Å.", "At a charge of 0, DD-RSH-CAM leaves a force of 1.3 eV/Å, net of any in the perfect cell, on an atom, so that state might gain up to some tenths of an eV by relaxing."]}, "run_times": {"this_property": ["Our DFT code, r²SCAN DFPT permittivity and Born charges with their ground state (12 atoms, 4×4×4 k-mesh, further k-points of its own for the field's response): 43 s on 4 vCPUs (Intel Xeon).", "Our DFT code, RPA@r²SCAN dielectric matrix at one q-point with its ground state (12 atoms, 4 k-points, 638 empty bands, 150 eV screening cutoff): 16 s on 16 vCPUs (Intel Xeon).", "Our DFT code, DD-RSH-CAM single point (12 atoms, 32 k-points): 13 s on 16 vCPUs (AMD EPYC).", "Our DFT code, r²SCAN single point (12 atoms, 4×4×4 k-mesh): 7 s on 4 vCPUs (AMD EPYC).", "Our DFT code, HSE06 single point (12 atoms, 32 k-points): 12 s on 16 vCPUs (AMD EPYC).", "Our DFT code, r²SCAN single point with band energies (12 atoms, 5×5×5 k-mesh, bands at 4 k-points): 6 s on 4 vCPUs (AMD EPYC).", "Our DFT code, r²SCAN DFPT Γ-point phonons, permittivity and Born charges with their ground state (12 atoms, 4×4×4 k-mesh, further k-points of its own for the field's response): 11 s on 16 vCPUs (AMD EPYC).", "pydefect, finite-size charge corrections, 14 runs: 2 to 4 s each on 4 vCPUs, summing to 31 s.", "Our DFT code, DD-RSH-CAM single point of a supercell, 4 runs (1 k-point): from 11 min (73 atoms) to 32 min (73 atoms, spin-polarised) on 4 vCPUs (Intel Xeon), summing to 64 min.", "Its runs, timed or not, include those on the perfect crystal, and the semilocal search for the defect's structures."]}}